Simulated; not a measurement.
{"formula": "MoOF2", "space_group": "I4/mcm", "property": "a calculation that gave no result", "of": {"calculation": "magnetocrystalline anisotropy", "settings": {"functional": "r2SCAN", "self-consistent": true}}, "method": {"name": "magnetocrystalline anisotropy, for the crystal as relaxed in r²SCAN+U (U = 2.7 eV on Mo)", "program": "dft"}, "notes": ["The remaining notes are on the crystal's structure and ground state.", "r²SCAN+U can choose the wrong magnetic order, or give one to a crystal that really has none."], "caution": "The crystal's structure or ground state is in some doubt; see the notes after the results.", "structure": {"cell": {"a": 5.589, "c": 7.568}, "sites": [["Mo", "4c", 0, 0, 0], ["O", "4a", 0, 0, 0.25], ["F", "8h", 0.1796, 0.6796, 0]], "relaxed_in": "r²SCAN+U (U = 2.7 eV on Mo)", "starting_structure": "a calculated one, made by putting other elements into a structure from the Materials Project or the Crystallography Open Database and relaxing it with the learned potential PET-OMat"}, "ground_state": {"method": "r²SCAN+U", "program": "dft", "energy_above_hull_meV_per_atom": 35, "magnetic_order": "ferromagnetic", "kind_of_order_is_decided_in_this_method": false}, "notes_on_the_results": {"notes": ["The anisotropy is not settled, since with spin–orbit coupling it is left with under 0.1 eV of gap. The finest k-mesh has 125 points, with a smearing of 0.05 eV.", "The remaining notes are on the crystal's structure and ground state.", "The magnetic order is undecided, since the states that were compared may fill their orbitals differently.", "The crystal comes out as a metal with its U, which suits insulators: a U favours moments, and an order of charges or orbitals that would open a gap can be missed."]}, "run_times": {"this_calculation": ["r²SCAN single point with force-theorem magnetic anisotropy, stopped by an error (8 atoms, 75 k-points, spin-polarised): 9 s on 16 vCPUs (AMD EPYC).", "r²SCAN single point, 2 runs (8 atoms, spin-polarised): 10 s (75 k-points) and 10 s (5×5×5 k-mesh) on 4 vCPUs (AMD EPYC).", "pymatgen, Ewald sums of magnetic dipoles: 1 s on 4 vCPUs (Intel Xeon).", "r²SCAN+SOC single point, 5 runs (8 atoms, 5×5×5 k-mesh): 29 s to 3.6 min each on 4 vCPUs (AMD EPYC), summing to 8.1 min.", "r²SCAN+SOC single point (8 atoms, 432 k-points): 25 s on 16 vCPUs (AMD EPYC).", "Together these used 43 vCPU-minutes."]}}